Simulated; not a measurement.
{"formula": "PdN2", "space_group": "Pa-3", "property": "Bader charges", "method": {"name": "r²SCAN, with Bader's analysis of the density", "program": "our DFT code", "known_error": "In our tests on over 100 crystals, our DFT code's and VASP's mean charges of an element differed by 0.01 e in the median, and by about 0.3 e at most, in perchlorates, where our DFT code's match a calculation with all the electrons."}, "notes": ["A Bader charge is not an oxidation state: in a salt it's usually smaller, and in an alloy it also counts how the atoms share the space.", "Our own script averages the atoms' charges, and gives any maximum of the density on a bond between two like atoms of a non-metal or metalloid to those atoms.", "Electrons between the atoms, as in an electride, count as an atom's unless the density has a maximum there."], "caution": "The crystal's structure or ground state is in some doubt; see the notes after the results.", "structure": {"cell": {"a": 5.03}, "sites": [["Pd", "4a", 0, 0, 0], ["N", "8c", 0.4304, 0.4304, 0.4304]], "relaxed_in": "r²SCAN", "starting_structure": "a calculated one from the Materials Cloud three-dimensional crystals database, as copied in the data set Massive Atomic Diversity"}, "values": {"mean_charges_e": {"Pd": 0.77, "N": -0.38}, "mean_basin_volumes_Å3": {"Pd": 14.0, "N": 8.9}}, "ground_state": {"method": "r²SCAN", "program": "our DFT code", "energy_above_hull_meV_per_atom": 433, "magnetic_order": "none"}, "notes_on_the_results": {"notes": ["The remaining notes are on the crystal's structure and ground state.", "Another structure of this formula, one from the Materials Project in space group Immm, lies 69 meV per atom below the crystal.", "The ground state's bands, in r²SCAN, touch or overlap only slightly, and that functional can close a real gap."]}, "run_times": {"this_property": ["Our DFT code, r²SCAN single point with Bader charges (12 atoms, 432 k-points): 9 s on 4 vCPUs (AMD EPYC)."]}}